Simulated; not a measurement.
{"formula": "C12H17NO4", "space_group": "C2/c", "property": "relaxed structure and formation energy", "method": {"name": "r²SCAN+rVV10", "program": "dft", "known_error": "On molecular and organic crystals with hydrogen in our tests, none with a Hubbard U, it put 14 formation energies 0.1 eV per atom below their measured enthalpies, and made volumes 5% too small, on average. Its competing phases and elements may have used any of our builds. Put on one zero, their energies agreed within 0.13 meV per atom in nine of ten, but about one magnetic run in fifty ended in another state."}, "notes": ["The hull is built from a list of measured and predicted phases of these elements, in the same method. Most of those were relaxed by a learned potential and then loosely by DFT, which in a few left the potential's cell as it was.", "The formation energy leaves out zero-point energy, which matters with so much hydrogen.", "An organic compound can lie far above the hull and still keep, since its bonds change only over high barriers.", "The groups are judged by their atoms' distances, and leave out bonds to metals.", "A label such as C1 counts that element's sites, in the structure's order.", "The formation energy is relative to graphite, H₂ molecules, O₂ molecules and N₂ molecules.", "Our list of phases has no other structure of this formula, so none was compared.", "The gap in r²SCAN+rVV10 is typically 20 to 30% too narrow, by our tests."], "values": {"formation_energy_eV_per_atom": -0.333, "energy_above_hull_meV_per_atom": 145, "cohesive_energy_eV_per_atom": 4.7, "band_gap_eV": 3.62, "gap_is_direct": true, "least_direct_gap_eV": 3.62, "density_g_per_cm3": 1.36, "volume_Å3_per_atom": 8.62, "magnetic_order": "none", "covalent_groups_of_non_metals_per_formula_unit": {"C8H5O4": 1, "C4H12N": 1}, "dimensions_of_bonding": 1, "is_polar": false, "nearest_neighbours_Å": {"C–H": 1.08, "H–O": 1.21, "C–O": 1.24, "C–C": 1.39, "C–N": 1.49}, "neighbours": {"C1 and C5": "1 H at 1.08 Å and 2 C at 1.39 to 1.40 Å (C–C–C 120°)", "C2 and C3": "3 H at 1.09 Å and 1 N at 1.49 to 1.50 Å", "C4": "3 C (2 at 1.40 and 1 at 1.50 Å)", "C6": "2 O at 1.24 and 1.29 Å (125° apart) and 1 C at 1.50 Å", "H1": "2 O at 1.21 Å (180° apart)", "H2, H3, H4, H5, H6, H7, H8 and H9": "1 C at 1.08 to 1.09 Å", "O1": "1 H at 1.21 Å and 1 C at 1.29 Å", "O2": "1 C at 1.24 Å", "N": "4 C (2 at 1.49 and 2 at 1.50 Å)"}, "lowest_mixture_of_other_formulas": [{"formula": "C", "share_of_atoms": 0.309}, {"formula": "H2O", "space_group": "R-3", "share_of_atoms": 0.265, "formation_energy_eV_per_atom": -1.067, "structure_is_from": "the Materials Project"}, {"formula": "CH4", "space_group": "I-43m", "share_of_atoms": 0.221, "formation_energy_eV_per_atom": -0.258, "structure_is_from": "the Materials Project"}, {"formula": "NH3·H2O", "space_group": "Pbca", "share_of_atoms": 0.206, "formation_energy_eV_per_atom": -0.675}], "energy_above_that_mixture_meV_per_atom": 145}, "structure": {"cell": {"a": 15.38, "b": 9.029, "c": 11.36, "beta": 131.97}, "sites": [["C", "8f", 0.0181, 0.1158, 0.9373], ["C", "8f", 0.0539, 0.4458, 0.2062], ["C", "8f", 0.092, 0.2539, 0.3867], ["C", "8f", 0.0929, 0.0528, 0.6523], ["C", "8f", 0.1104, 0.0632, 0.0885], ["C", "8f", 0.1939, 0.1071, 0.8166], ["H", "4c", 0.25, 0.25, 0], ["H", "8f", 0.0149, 0.4855, 0.8933], ["H", "8f", 0.0322, 0.2047, 0.8877], ["H", "8f", 0.0501, 0.1799, 0.4111], ["H", "8f", 0.0923, 0.3752, 0.1735], ["H", "8f", 0.1203, 0.4858, 0.8081], ["H", "8f", 0.133, 0.1901, 0.3536], ["H", "8f", 0.1548, 0.3253, 0.4878], ["H", "8f", 0.1971, 0.1108, 0.1583], ["O", "8f", 0.1733, 0.2237, 0.8602], ["O", "8f", 0.2118, 0.46, 0.1003], ["N", "4e", 0, 0.3498, 0.25]], "relaxed_in": "r²SCAN+rVV10", "before_relaxation": {"source": "a measured one from the Crystallography Open Database", "space_group": "C2/c", "cell": {"a": 16.058, "b": 9.153, "c": 11.587, "beta": 132.91}, "sites": [["C", "8f", 0.0165, 0.1099, 0.9348], ["C", "8f", 0.0489, 0.455, 0.2053], ["C", "8f", 0.0894, 0.2666, 0.3849], ["C", "8f", 0.0919, 0.0537, 0.6501], ["C", "8f", 0.108, 0.0566, 0.0843], ["C", "8f", 0.1927, 0.1096, 0.8131], ["H", "4c", 0.25, 0.25, 0], ["H", "8f", 0.0097, 0.4845, 0.8823], ["H", "8f", 0.0278, 0.1835, 0.8914], ["H", "8f", 0.0565, 0.2049, 0.412], ["H", "8f", 0.0812, 0.3951, 0.1761], ["H", "8f", 0.1072, 0.4843, 0.793], ["H", "8f", 0.1224, 0.2071, 0.3565], ["H", "8f", 0.1473, 0.3266, 0.4737], ["H", "8f", 0.1802, 0.095, 0.1406], ["O", "8f", 0.1722, 0.2168, 0.8606], ["O", "8f", 0.2141, 0.4461, 0.1122], ["N", "4e", 0, 0.3608, 0.25]]}}, "measured": ["Measured at 298 K: a = 16.058 Å, b = 9.153 Å, c = 11.587 Å and β = 132.91° (Dolatyari et al., Acta Crystallographica E, 2012; COD 2236066). The relaxed volume is 6.0% smaller. In the measured cell, the relaxed fractional coordinates put every atom but H within 0.18 Å of its measured place, and every H within 0.27 Å. A measured place of H is often rough, above all where it was found with X-rays, which hardly see H and put it too near the atom that it is bonded to."], "notes_on_the_results": {"notes": ["DFT reaches this structure both by itself and after a learned potential has taken the relaxation's first steps. No distortion of lower symmetry was looked for, except any that an order of spins or orbitals brings, so the crystal may be unstable against one.", "Its volume ends 6% smaller than in the measured structure from which it began. The calculation leaves out thermal and zero-point expansion.", "The strongest bonds, judged by their lengths, form chains and separate C₄H₁₂N groups, and the shortest contact between those is H–O at 2.16 Å. Between atoms other than H it is C–O at 3.16 Å.", "No moments survive from a start with parallel spins.", "The band gap is direct, at Γ. The valence bands are as high at the zone-boundary point k = (1, 0, −0.5), to within 0.01 eV. Here k is in the reciprocal axes of the conventional cell."]}, "run_times": {"relaxation_and_ground_state": ["The learned potential PET-MAD, first guess at the structure, which DFT may not use (68 atoms): 25 s on 4 vCPUs (AMD EPYC).", "r²SCAN+rVV10 single point, 2 runs (68 atoms, 18 k-points, spin-polarised): 12 to 13 s each on 16 vCPUs (AMD EPYC).", "r²SCAN+rVV10 relaxation, 4 runs (68 atoms): from 10 s (16 k-points, 7 steps) to 32 s (18 k-points, 10 steps) on 16 vCPUs (AMD EPYC), summing to 73 s.", "r²SCAN+rVV10 single point with band energies, 2 runs (68 atoms, 18 k-points): 18 s (bands at 23 k-points) and 19 s (bands at 60 k-points) on 16 vCPUs (AMD EPYC).", "Together these used 38 vCPU-minutes."]}}